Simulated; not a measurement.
{"formula": "LiNbO3", "space_group": "C2/m", "property": "refractive index and optical absorption", "method": {"name": "r²SCAN by independent particles, moved to HSE06's gap, without excitons, local fields, phonons or spin–orbit coupling", "program": "dft", "known_error": "In our tests on 54 crystals with direct gaps over 1.2 eV, it missed the refractive index measured below the gap by 3% on average, while Abbe numbers were about a quarter too high, and absorption near the edge was often only half the measured."}, "notes": ["The onsets share the error of HSE06's gap. In our tests on 35 oxides of early transition metals to which it gave over 4 eV, HSE06's gap was always wider than the measured one, mostly an edge of absorption, by 1.0 eV on average.", "Coordinates of k are in the reciprocal axes of the conventional cell.", "The remaining notes are on the crystal's structure and ground state.", "In a wide-gap oxide of Ti, V, Nb, Ta, Mo or W, the gap in r²SCAN is typically 0 to 15% below the measured edge of absorption, by our tests."], "values": {"refractive_index_at_long_wavelengths": 2.01, "electronic_permittivity": 4.06, "refractive_index_at_589_nm": 2.06, "refractive_index_at_589_nm_by_polarisation": {"at 28° from c": 1.96, "at 16° from a": 2.11, "along b": 2.12}, "birefringence_at_long_wavelengths": 0.142, "birefringence_at_589_nm": 0.158, "abbe_number": 30, "onset_of_direct_absorption_at_1_per_μm_eV": 5.29, "onset_above_band_gap_eV": 0.13, "onset_of_direct_absorption_at_10_per_μm_eV": 5.49, "direct_absorption_at_589_nm_per_μm": 0, "efficiency_of_an_ideal_solar_cell_0.5_μm_thick_by_direct_absorption_percent": 0.0}, "measured": ["Measured on LiNbO3 (R3c): electronic permittivity 4.5 (single crystal, at 1060 nm, square of refractive index at 1.06 um).", "Measured on LiNbO3 (R3c): refractive index 2.29 (at 633 nm, zero field).", "Measured on LiNbO3 (trigonal, R3c): refractive index 2.229 (single crystal, at 1150 nm, in the basal plane).", "Measured on LiNbO3 (R3c): refractive index 2.3 (single crystal, birefringent).", "Measured on LiNbO3 (trigonal 3m, R3c): refractive index 2.272 (in the basal plane).", "Measured on LiNbO3 (trigonal, R3c): refractive index 2.286 (at 633 nm).", "Measured on LiNbO3 (R3c): refractive index 2.2 (at 1500 nm, in the basal plane).", "Measured on LiNbO3 (R3c): size of the birefringence 0.0898 (single crystal, at 650 nm).", "Measured on LiNbO3 (R3c): size of the birefringence 0.09 (single crystal, at 589 nm)."], "structure": {"cell": {"a": 5.041, "b": 9.671, "c": 5.055, "beta": 101.52}, "sites": [["Li", "4g", 0, 0.1643, 0], ["Nb", "4h", 0, 0.344, 0.5], ["O", "4i", 0.3027, 0, 0.2977], ["O", "8j", 0.2434, 0.2917, 0.2637]], "relaxed_in": "r²SCAN", "starting_structure": "a calculated one from the Materials Project"}, "ground_state": {"method": "r²SCAN", "program": "dft", "energy_above_hull_meV_per_atom": 60, "magnetic_order": "none"}, "notes_on_the_results": {"notes": ["Every transition is moved up by 1.10 eV, which makes the least direct gap 5.29 eV, as in HSE06. The band gap in HSE06 is 5.17 eV, and without phonons nothing is absorbed between the two.", "The transition across r²SCAN's least direct gap, at a point near k = (0.2, 1, −0.01), is weak: its Kane energy 2|p|²/m is 0.55 eV, as a mean over polarisations. The first transition at that point whose mean Kane energy is 1 eV or more lies 1.45 eV higher.", "The polarisations' onsets lie close together: their spread, from where one reaches 1 per μm to where all do, is 0.07 eV.", "Up to 12 eV, the mean ε₂, smoothed by 0.1 eV, has peaks of 6.7 at 6.2 eV, 6.6 at 6.7 eV and 6.4 at 10.8 eV.", "The remaining notes are on the crystal's structure and ground state.", "The crystal lies 60 meV per atom above another structure of this formula, a measured one (COD 2101175) in space group R3c."]}, "run_times": {"this_property": ["HSE06 single point with band energies (10 atoms, 45 k-points, bands at 10 k-points): 11 s on 16 vCPUs (AMD EPYC).", "r²SCAN single point with independent-particle optics (10 atoms, 144 k-points, 36-point k-mesh for the optics, 72 bands, k·p interpolation between the k-points): 40 s on 4 vCPUs (AMD EPYC).", "r²SCAN single point with independent-particle optics (10 atoms, 144 k-points, 1 k-point for the optics, 27 empty bands): 13 s on 4 vCPUs (AMD EPYC).", "Together these used 6.5 vCPU-minutes."]}}